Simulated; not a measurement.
{"formula": "In4Sb3As", "space_group": "P-43m", "property": "dilute substitutional solute", "of": {"solute": "Si"}, "method": {"name": "r²SCAN+rVV10 supercell, relaxed in a fixed cell and corrected for its strain", "program": "dft", "known_error": "In pure non-magnetic metals, plain r²SCAN missed 22 measured heats of solution by 0.13 eV on average and up to 0.5, 32 changes of volume by 0.6 Å³ and up to 3.8, with transition metals' the worst, and 18 bindings with a vacancy by 0.07 eV and up to 0.2, and all three heats at saturation were 0.3 to 0.7 eV too high; no compound was checked."}, "notes": ["One atom of Si took the place of one of As or Sb or In in a supercell of 48 atoms that repeats every 11.1 Å, and the atoms were relaxed in the fixed cell. Each of three unlike sites was calculated.", "No site between the atoms was calculated. Each relaxation kept its starting symmetry, so a lower form with less would have been missed. Zero-point motion and the entropy of vibrations are left out.", "The values leave out spin–orbit coupling."], "caution": "Some of these results are doubtful; see the notes after them.", "values": {"heat_of_solution_from_its_element_eV": null, "heat_of_solution_at_saturation_eV": null, "change_of_volume_Å3_per_solute_atom": null}, "structure": {"cell": {"a": 6.413}, "sites": [["In", "4e", 0.2413, 0.2413, 0.2413], ["Sb", "3c", 0, 0.5, 0.5], ["As", "1a", 0, 0, 0]], "relaxed_in": "r²SCAN+rVV10", "starting_structure": "an ordered model of a disordered alloy, made by putting other elements into a structure from the Materials Project or the Crystallography Open Database and relaxing it with the learned potential PET-OMat"}, "ground_state": {"method": "r²SCAN+rVV10", "program": "dft", "energy_above_hull_meV_per_atom": 15, "magnetic_order": "none"}, "notes_on_the_results": {"notes": ["With the Si on In, a check fails. The electrons or holes that it frees crowd the bands of so small a supercell, which can make its energy far too high. So the numbers below are only as calculated, and none counts as a value.", "Its heat of solution on As is 0.67 eV, counted from Si (space group Fd-3m). That is for the growth of the host that favours the solute most, with a chemical potential, counted from the element at 0 K, of −0.72 eV for As, in equilibrium with elemental In and solid InSb from the Materials Project. It would be 0.80 eV on Sb and 1.08 eV on In, in the growth that favours each. So those differences aren't site preferences. In a growth in which the host is poorest in As, the Si prefers the site of As to that of Sb by 0.13 eV. In a growth in which the host is poorest in Sb, the Si prefers the site of As to that of Sb by 0.13 eV. In a growth in which the host is poorest in In, the Si prefers the site of As to that of In by 0.01 eV. None of the compounds of Si that were calculated would form first in that growth, so the heat at saturation is the same. The higher that is, the less dissolves.", "Relaxing moves the nearest atoms: 4 In by 0.08 Å inwards on average. By the cell's stress and the host's bulk modulus, each atom of Si would shrink the crystal by 3.9 Å³, or 12% of a mean atom's volume. No moment was put on the solute.", "Only the neutral solute was calculated. The host's bands only touch or overlap slightly, so the real crystal may have a gap, and a charged solute may then cost less.", "The remaining notes are on the crystal's structure and ground state.", "The ground state's bands, in r²SCAN+rVV10, touch or overlap only slightly, and that functional can close a real gap."]}, "run_times": {"this_property": ["Choice of a supercell: 3 s on 16 vCPUs (AMD EPYC).", "r²SCAN+rVV10 single point, 6 runs: from 30 s (8 atoms, 576 k-points) to 3.5 min (48 atoms, 96 k-points) on 16 vCPUs (AMD EPYC), summing to 10 min.", "r²SCAN+rVV10 relaxation in a fixed cell, 6 runs (48 atoms, 15 k-points): from 40 s (4 steps) to 88 s (6 steps) on 16 vCPUs (AMD EPYC), summing to 5.7 min.", "Together these used 4.3 vCPU-hours.", "Its runs, timed or not, include those on the perfect crystal, but not any shared ones behind its elements' energies and its competing phases."]}}